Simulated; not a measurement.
{"step": "MoOCl2* → MoOCl* + Cl*", "face": "Mo(321)", "about": "Part of a network of reactions for the thermal atomic layer deposition of Mo on itself. The slab was cut from the crystal at rev-vdW-DF2's lattice (a = 3.149 Å), and is 8.2 Å thick, with its lowest 45% of atoms held. It has narrow (110) terraces, between close-packed steps. In rev-vdW-DF2's tests of this slab with Cl, CO and an adatom, a finer k-mesh than the energies' moved an energy of adsorption by up to 0.02 eV (0.9%), a wider cell (where the site was the same) by 0.010 eV (0.5%), and more held layers by 0.007 eV (0.4%), where the percentages are of those energies' mean size.", "method": "Plane-wave PAW DFT in our DFT code. rev-vdW-DF2 made the structures and vibrations, from starts that learned potentials proposed, and r²SCAN+rVV10, optB88-vdW and RPBE are single points on those structures. optB88-vdW is close kin to rev-vdW-DF2, so their agreement shows little, and RPBE has no dispersion, so it binds large fragments too weakly. A star marks what is adsorbed. Each fragment is alone in its cell on a clean face, where a film that grows is crowded and rough. Energies are electronic, with no zero-point energy unless they say so. The slab is Mo66, with its lowest 30 atoms held, in a cell of 1.11 nm² by 25 Å, with a dipole correction. Its k-mesh is 2×2 shifted for structures and 3×3 for energies, which are extrapolated from a Gaussian smearing of 0.2 eV. Each energy had a search for lower electronic states. rev-vdW-DF2's also tested for a magnet, and the other methods have spin only where it found one. Wavenumbers are with the slab held still, so by the reduced mass the stretch of a bond to one of its atoms is too low, by up to about half where that atom is much the lighter. Reactants and products are each at their lowest found, and apart, from runs that aren't among those timed here. Atoms count as bonded within 1.22 times the sum of their covalent radii plus 0.1 Å, and hollows of different stacking aren't told apart.", "search": "The learned potential PET-MAD began 18 scans and 40 guesses with the bonds half made, and refined the lowest, which it also tried at 24 other places. Another learned potential climbed from 32 copies of the lowest tops. DFT tried 2 of the lowest paths, and a lower one may exist. Moves between sites and conformers are taken to be faster than the step. One calculator jumped between all these structures, which is the likely cause of any warning on its trajectory's energy.", "known_errors": ["Against 15 barriers of small molecules on Ru, Rh, Ir and NiAl, derived from measurements (three are those of functionals that match molecular beams, one of them RPBE), the mean absolute error was 0.41 eV (46% of the mean size) in rev-vdW-DF2, 0.50 (55%) in r²SCAN+rVV10, 0.35 (39%) in optB88-vdW and 0.16 (18%) in RPBE. On average rev-vdW-DF2 put the 7 from the gas 0.56 eV (77%) too low, the 5 splittings on the surface 0.29 eV (31%) too low and the 3 recombinations 0.28 eV (22%) too high. In rev-vdW-DF2, 29 differences between them of over 0.2 eV (0.87 on average) were 58% off, and 86% had the right sign. So rev-vdW-DF2 missed our pass mark (0.2 eV and 25%, with differences under 50% off and 85% right in sign). RPBE met it. Trends between faces are barely tested. No measured case had a halogen, a precursor or a large ligand, or was on Mo or a silicide.", "In all 26 whole reactions that were checked against tabulated enthalpies (of metal halides, carbonyls and RuO₄), all four methods put the way from the gaseous precursor to the film too far uphill, by a mean 1.6 to 1.9 eV a molecule (47% to 57% of the mean size). Their spread doesn't show this error, and how it's shared among the steps is unknown.", "A random 162 steps were searched again on PET-MAD alone, about three times as hard and from another seed. In rev-vdW-DF2 its top was over 0.1 eV lower (about 14% of a typical barrier) in 24, and that much higher in 11. Only 10 of the lower ones were converged saddles that lead to the products, and those were at most 0.5 eV lower.", "As a test of the program alone, VASP made r²SCAN+rVV10 single points on the same structures for 1099 steps of smaller fragments without spin. Its barriers differed from our DFT code's by a mean 0.004 eV (0.6% of their mean size), and by at most 0.03."], "outcome": "On the lowest proposed path DFT found no saddle, and its start relaxed straight to the products. The top is no stationary point: DFT relaxed it with its reacting coordinates held where PET-MAD's path was highest, and with springs on any other bond within the adsorbate that was about to part.", "top_above_the_reactants_eV": {"rev-vdW-DF2": -0.04, "r²SCAN+rVV10": -0.03, "optB88-vdW": -0.07, "RPBE": -0.09, "range": "0.06 eV, of values near zero (0.04 eV without RPBE)"}, "reaction_energy_eV": {"rev-vdW-DF2": -0.66, "r²SCAN+rVV10": -0.7, "optB88-vdW": -0.7, "RPBE": -0.91, "range": "0.25 eV, 34% of their mean size (0.04 eV without RPBE)", "signs": "agree"}, "rates": {"about": "By transition-state theory, at kT/h over the highest in free energy of the top and the two sides, with no tunnelling, diffusion or count of equivalent paths. Where two fragments meet, a constant is per site, and is to be multiplied by both coverages. The adsorbate's atoms vibrate harmonically on a rigid slab, with imaginary modes and those under 50 cm⁻¹ raised to that, which understates the entropy of what is loosely bound.", "°C": [200, 300, 400], "forward": {"rev-vdW-DF2_zero_point_change_to_the_top_eV": -0.01, "rev-vdW-DF2_prefactor_over_the_top_at_300_°C_per_s": "3.5e+12", "log10_rate_constant_per_s": {"rev-vdW-DF2": [13.0, 13.0, 12.9], "r²SCAN+rVV10": [13.0, 12.9, 12.9], "optB88-vdW": [13.0, 13.1, 13.1], "RPBE": [13.0, 13.1, 13.1], "range": [0.0, 0.2, 0.2], "range_without_RPBE": [0.0, 0.2, 0.2]}}, "backward": {"rev-vdW-DF2_zero_point_change_to_the_top_eV": -0.01, "rev-vdW-DF2_prefactor_over_the_top_at_300_°C_per_s": "1.9e+12", "log10_rate_constant_per_s": {"rev-vdW-DF2": [5.7, 6.9, 7.7], "r²SCAN+rVV10": [5.3, 6.5, 7.4], "optB88-vdW": [5.2, 6.6, 7.5], "RPBE": [3.0, 4.8, 6.1], "range": [2.7, 2.1, 1.6], "range_without_RPBE": [0.5, 0.4, 0.3]}}}, "in_rev-vdW-DF2": {"apart": {"MoOCl2*": "Mo to 6 Mo; Cl to 2 Mo; Cl to 1 Mo; O to 3 Mo", "MoOCl*": "Mo to 6 Mo; Cl to 1 Mo; O to 2 Mo", "Cl*": "Cl to 2 Mo"}, "along_the_path": {"top": {"eV_against_the_top_on_the_structures_mesh": 0.0, "parting_Mo1–Cl2_Å": 2.71, "bonded": "Mo to 6 Mo; Cl to 2 Mo; Cl to 1 Mo; O to 2 Mo"}, "after": {"eV_against_the_top_on_the_structures_mesh": -0.61, "parting_Mo1–Cl2_Å": 5.0, "bonded": "Mo to 6 Mo; Cl to 2 Mo; Cl to 1 Mo; O to 2 Mo"}}, "at_the_top": {"bonds_to_the_slab_Å": {"Mo1–Mo(s)": [2.49, 2.62, 2.85, 2.89, 3.08, 3.12], "Cl2–Mo(s)": [2.5, 2.67], "Cl3–Mo(s)": [2.54], "O4–Mo(s)": [2.0, 2.06]}, "own_bonds_Å": {"Mo1–Cl2": 2.71, "Mo1–Cl3": 2.49, "Mo1–O4": 2.04}, "bader_charge_e": -1.59, "bader_charges_e": {"Mo1": 0.7, "Cl2": -0.61, "Cl3": -0.59, "O4": -1.09}, "work_function_eV": {"clean": 4.45, "with_it": 4.62}, "d_band_centre_of_the_bonded_atoms_when_clean_eV": -0.19, "largest_move_of_a_slab_atom_Å": 0.15, "wavenumbers_cm-1": "21 86 89 126 144 157 175 230 247 339 390 499", "structure_Å": "Mo1 0.00 0.00 0.83; Cl2 2.33 1.03 1.74; Cl3 -0.78 2.18 1.73; O4 -1.50 -1.24 1.45; Mo(s) -0.91 0.07 -1.49; Mo(s) 1.14 -1.85 -1.41; Mo(s) 2.06 0.55 -0.70; Mo(s) -0.01 2.47 -0.67; Mo(s) -2.91 -0.71 0.13; Mo(s) -0.83 -2.62 0.08; Mo(s) 2.98 3.00 0.04"}}, "notes": ["In rev-vdW-DF2, r²SCAN+rVV10, optB88-vdW, RPBE the top lies below the reactants or the products, so the barrier is only the rise to the higher of those."], "run_times": ["a search for a fragment's poses with the learned potential PET-MAD (70 atoms): 146 s on 16 vCPUs (AMD EPYC).", "a search for a step's saddles with the learned potential PET-MAD (70 atoms): 430 s on 16 vCPUs (AMD EPYC).", "rev-vdW-DF2 search for a saddle and its ends in our DFT code, with the learned potential PET-MAD choosing the steps, 2 runs (70 atoms): 380 to 652 s each on 16 vCPUs (AMD EPYC).", "rev-vdW-DF2 relaxation of a slab in our DFT code (66 atoms): 29 s on 16 vCPUs (AMD EPYC).", "rev-vdW-DF2 single point on a slab in our DFT code, with a search for lower electronic states, 3 runs (66 to 70 atoms): 16 to 300 s each on 16 vCPUs (AMD EPYC).", "r²SCAN+rVV10 single point on a slab in our DFT code, with a search for lower electronic states, 2 runs (66 to 70 atoms): 117 to 126 s each on 16 vCPUs (AMD EPYC).", "optB88-vdW single point on a slab in our DFT code, with a search for lower electronic states, 2 runs (66 to 70 atoms): 36 to 40 s each on 16 vCPUs (AMD EPYC).", "RPBE single point on a slab in our DFT code, with a search for lower electronic states, 2 runs (66 to 70 atoms): 34 to 37 s each on 16 vCPUs (AMD EPYC).", "searches for saddles and their ends with a learned potential, and not DFT (70 atoms): 17 s on one shared H100.", "rev-vdW-DF2 force constants of an adsorbate by finite differences in our DFT code (70 atoms): 377 s on 16 vCPUs (AMD EPYC)."]}